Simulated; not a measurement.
{"formula": "CeBr3Cl", "space_group": "Imma", "property": "refractive index and optical absorption", "method": {"name": "r²SCAN+rVV10 by independent particles, moved to HSE06's gap, without excitons, local fields, phonons or spin–orbit coupling", "program": "dft", "known_error": "In our tests on 54 crystals with direct gaps over 1.2 eV, it missed the refractive index measured below the gap by 3% on average, while Abbe numbers were about a quarter too high, and absorption near the edge was often only half the measured."}, "notes": ["The onsets share the error of HSE06's gap. In our three tests on gaps that end in an empty f level, HSE06 without spin–orbit coupling lay 0 to 1.1 eV above the measured optical gap."], "caution": "Some of these results are doubtful; see the notes after them.", "structure": {"cell": {"a": 8.549, "b": 9.187, "c": 8.528}, "sites": [["Ce", "4c", 0.25, 0.25, 0.25], ["Br", "4e", 0, 0.25, 0.0272], ["Br", "8g", 0.25, 0.5409, 0.25], ["Cl", "4e", 0, 0.25, 0.4481]], "relaxed_in": "r²SCAN+rVV10", "starting_structure": "a calculated one from the Alexandria database"}, "values": {"refractive_index_at_long_wavelengths": 2.09, "electronic_permittivity": 4.38, "refractive_index_at_589_nm": 2.4, "refractive_index_at_589_nm_by_polarisation": {"along a": 2.37, "along b": 2.64, "along c": 2.15}, "birefringence_at_long_wavelengths": 0.372, "birefringence_at_589_nm": 0.492, "abbe_number": null, "onset_of_direct_absorption_at_1_per_μm_eV": 2.17, "onset_above_band_gap_eV": 0.23, "onset_of_direct_absorption_at_10_per_μm_eV": 2.61, "direct_absorption_at_589_nm_per_μm": 0.32, "efficiency_of_an_ideal_solar_cell_0.5_μm_thick_by_direct_absorption_percent": 17.4}, "ground_state": {"method": "r²SCAN+rVV10", "program": "dft", "energy_above_hull_meV_per_atom": 78, "magnetic_order": "none"}, "notes_on_the_results": {"notes": ["Every transition is moved up by 1.08 eV, which makes the least direct gap 1.96 eV, as in HSE06. The band gap in HSE06 is 1.93 eV, and without phonons nothing is absorbed between the two.", "The transition across r²SCAN+rVV10's least direct gap, at Γ, is forbidden or nearly so: its Kane energy 2|p|²/m is under 0.01 eV. No transition at that point up to 3.0 eV higher has a mean Kane energy of 1 eV.", "Some polarisation reaches 1 per μm at 2.13 eV, and at 2.26 eV all of them do, a spread of 0.13 eV. By axis, it is first reached at 2.13 eV along a, 2.22 eV along b and 2.26 eV along c.", "Up to 9 eV, the mean ε₂, smoothed by 0.1 eV, has 5 peaks, of which the lowest in energy and the most prominent are 4.5 at 3.2 eV, 3.3 at 4.4 eV, 4.6 at 6.5 eV and 3.3 at 8.3 eV.", "Light of 589 nm lies above the direct gap, so the index there is the real part of a complex one, which we haven't tested and which can change fast with the wavelength. The mean index rises by 0.3199 from 656 to 486 nm, for an Abbe number of 4.4, which doesn't count, since the crystal absorbs at or near those wavelengths.", "Sunlight (AM1.5G) offers 16.1 mA/cm² above the band gap of 1.93 eV, of which a film 500 nm thick on a mirror, with no reflection at its front, absorbs 11.6. With only the radiative loss of a perfect absorber with that gap, a film's efficiency would be 17.4%. That is as uncertain as the absorption near the edge.", "The shift exceeds the gap that it corrects, so the strength of the absorption near the edge is uncertain. Local fields would lower the index and the absorption most for light polarised perpendicular to its chains. r²SCAN+rVV10 misplaces the f levels of Ce, so the transitions from or to them are unreliable.", "Spin–orbit coupling, which is left out, narrows the least direct gap by 0.13 eV, and may move the onsets by as much.", "The remaining notes are on the crystal's structure and ground state.", "At its size, the gap in r²SCAN+rVV10 is typically 20 to 40% too narrow, by our tests, and can be under half the real one."]}, "run_times": {"this_property": ["HSE06 single point with band energies (10 atoms, 4×4×4 k-mesh, bands at 1 k-point): 76 s on 16 vCPUs (Intel Xeon).", "r²SCAN+rVV10 single point with independent-particle optics (10 atoms, 108 k-points, 122 bands, k·p interpolation between the k-points): 2.3 min on 4 vCPUs (Intel Xeon).", "r²SCAN+rVV10 single point with independent-particle optics (10 atoms, 108 k-points, 1 k-point for the optics, 41 empty bands): 94 s on 4 vCPUs (Intel Xeon).", "Together these used 36 vCPU-minutes."]}}